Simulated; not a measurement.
{"material": "amorphous SiO₂/largely crystalline HfO₂ with an oxide layer of 75% Mg and 25% Li", "family": "dipole layers between amorphous silica and largely crystalline hafnia", "design": {"dopant": "Mg", "codopant": "Li", "share": 25}, "added_cations_1e14_per_cm2": {"Li": 1.81, "Mg": 5.44}, "method": "Learned potentials made this structure. NEP89 quenched the two films, and PET-MAD relaxed them, and then, with every mass set to 25 u, melted the middle of the stack at 5000 K, held it at 3200 K for 4.5 ps, cooled it to 1400 K in 9 ps and then to 100 K, and relaxed it. r²SCAN at 500 eV (PAW, Γ point, dipole correction) then relaxed it for up to 12 steps, towards 0.12 eV/Å. Atoms tagged 0 stayed where the potentials put them, and those tagged 2 moved as one body. The undoped stacks' and crystalline oxides' values were calculated beforehand in the DFT code, with the same PAW files. A threshold shift is the vacuum step of a blank, which is the same stack with a layer of HfO₂, less this stack's.", "check_against_measurements": "This method missed its check: for six elements, differences between mean shifts were 0.32 V off, where 0.25 was allowed and predicting no change gives 0.44. That supports a large change's direction, and not its size. The other quantities are unchecked. No measured shift was compared for Li.", "limits": "There is no silicon channel, gate metal or fixed charge, and the layer was put at the interface by hand. The potentials have no explicit long-range electrostatics. PET-MAD's energies favour large dipoles more than r²SCAN's do, so it probably exaggerates differences between layers. The slab's free faces can set its gap. The melt's height is fixed by an assumed volume for each oxide, which the added thickness mostly repeats.", "note": "This is one small glass. Its step scatters from glass to glass by 0.6 to 1.2 V, depending on the layer, so only the mean of many is a prediction. A state's shares are as the DFT code divides it among the atoms, and another division would give other shares.", "zero_of_the_shifts": "The blank only adds HfO₂ to HfO₂, which should shift nothing, yet its vacuum step lies 0.26 ± 0.05 V from that of the stack with no layer, for an unknown cause. So the zero of these shifts is unsure by about that much, and those from the blank were mostly more negative than the measured ones.", "threshold_shift_of_all_cells_V": {"mean": -0.521, "standard_error": 0.086, "cells": 126, "mean_from_the_stack_with_no_layer": -0.262}, "r2SCAN": {"vacuum_step_hafnia_less_silica_eV": -0.124, "slab_gap_eV": 4.033, "highest_filled_state_shares": {"Si": 0.0, "O": 0.95, "Hf": 0.05, "Mg": 0.01, "Li": 0.0}, "lowest_empty_state_shares": {"Si": 0.18, "O": 0.57, "Hf": 0.22, "Mg": 0.02, "Li": 0.02}, "threshold_shift_V": -1.142, "largest_force_left_eV_per_angstrom": 0.274, "dopants": {"Li": {"effective_coordination_number": 2.66, "oxygen_bond_angstrom": 1.934, "share_of_its_oxygens_on_Si": 1.0, "share_of_its_oxygens_on_Hf": 0.0}, "Mg": {"effective_coordination_number": 4.64, "oxygen_bond_angstrom": 2.044, "share_of_its_oxygens_on_Si": 0.58, "share_of_its_oxygens_on_Hf": 0.71}}, "Si_O_Si_bridges": 41, "oxygens_on_one_Si": 15, "O_O_bonds": 0}, "structure_from_the_learned_potentials": {"cell_angstrom": [10.5, 10.5, 28.0], "elements": "Si O Si O O O O O O Si O O Si O O O Si O O O Si O O O Si O O O O O Si O Si Si Si Si Si Si O O O O O Si Si O O O Si O O Si O Si Si O O Si O Si O O O O Si O O O O O Si O O O O Hf O O O O Hf O O Hf O Hf Hf O O O O O Hf O Hf O Hf O Hf Hf Hf O Hf O Hf O Hf O Hf O O Hf O O Hf O Hf O O O O O O Hf Hf Hf Hf O O O O Hf O O O O O O O O O Hf O O O Mg O Mg O Mg Mg O Mg O O O Mg Li Li", "tags": "110101100111101110000000111110101111000111001001001010011001101110010001122221121222121211112112111212122211222112112211121112211222222211112212111111111111111", "positions_angstrom": [[1.117, 2.383, 13.364], [2.608, 1.71, 13.364], [9.562, 9.841, 6.595], [10.05, 6.215, 10.651], [8.583, 8.67, 5.987], [1.147, 4.042, 13.45], [0.274, 1.798, 12.008], [3.155, 3.699, 8.15], [9.185, 4.072, 5.89], [3.992, 5.905, 11.44], [0.963, 0.21, 9.835], [0.237, 8.091, 12.172], [7.649, 8.362, 9.847], [2.905, 9.26, 7.882], [4.442, 7.466, 11.411], [6.469, 2.701, 10.437], [2.077, 9.525, 9.383], [1.441, 1.63, 7.586], [7.373, 2.01, 6.069], [2.531, 6.176, 7.6], [7.741, 3.559, 6.521], [5.068, 5.57, 7.88], [2.299, 7.861, 5.659], [6.284, 1.317, 8.341], [1.006, 8.514, 13.677], [1.099, 2.822, 9.818], [9.266, 8.69, 9.939], [5.258, 4.913, 11.638], [9.982, 9.394, 14.131], [8.574, 0.166, 7.612], [8.606, 9.338, 14.961], [7.752, 3.458, 8.177], [3.776, 8.906, 11.754], [7.506, 2.285, 9.29], [6.41, 3.736, 11.73], [6.084, 0.104, 15.578], [7.122, 0.737, 7.084], [2.515, 6.272, 5.982], [0.587, 4.054, 7.605], [8.02, 7.823, 15.091], [6.124, 2.842, 12.997], [3.371, 5.548, 9.984], [2.121, 0.061, 5.681], [1.067, 1.28, 6.017], [8.58, 5.925, 11.49], [4.037, 5.784, 5.505], [10.129, 0.573, 5.682], [1.324, 8.123, 9.748], [3.575, 5.255, 8.434], [0.416, 9.106, 7.106], [7.857, 4.493, 11.455], [7.108, 8.424, 6.686], [9.279, 5.961, 12.968], [5.492, 5.781, 6.319], [1.964, 9.177, 6.556], [6.736, 9.535, 10.385], [3.408, 9.67, 10.317], [1.657, 3.068, 8.322], [7.347, 8.009, 8.245], [0.156, 1.595, 10.389], [7.574, 7.031, 10.86], [6.373, 9.893, 6.526], [4.707, 9.896, 12.562], [2.788, 5.798, 12.516], [10.472, 7.861, 10.604], [0.985, 2.749, 5.308], [1.237, 5.369, 5.434], [9.024, 1.772, 9.871], [6.233, 7.219, 6.053], [6.572, 4.59, 5.993], [0.334, 4.105, 6.005], [6.003, 3.978, 16.885], [6.014, 6.627, 17.007], [2.362, 8.141, 20.872], [0.599, 3.207, 22.687], [4.111, 7.027, 21.159], [5.856, 5.62, 20.673], [0.659, 9.808, 17.836], [4.17, 1.458, 19.032], [7.615, 0.4, 22.624], [5.832, 0.297, 18.56], [4.107, 3.211, 22.685], [0.605, 0.398, 22.63], [4.105, 1.776, 21.16], [0.537, 4.173, 18.458], [0.611, 7.024, 21.165], [9.367, 5.416, 18.542], [7.603, 3.21, 22.683], [7.735, 4.288, 18.692], [4.1, 4.145, 14.537], [0.543, 6.712, 19.089], [4.764, 0.66, 14.89], [9.353, 4.36, 22.26], [0.343, 1.958, 14.752], [5.589, 5.161, 15.421], [2.349, 0.364, 20.675], [7.611, 8.036, 17.353], [9.385, 6.928, 17.021], [9.351, 0.387, 18.49], [2.353, 4.359, 22.26], [2.337, 0.553, 18.495], [5.855, 2.892, 20.865], [9.035, 5.99, 14.994], [4.103, 5.651, 22.626], [0.601, 1.774, 21.158], [4.117, 8.459, 22.687], [2.563, 5.426, 14.655], [4.065, 6.632, 15.337], [5.856, 4.361, 22.254], [7.61, 8.46, 22.685], [5.861, 8.144, 20.864], [4.164, 7.824, 17.199], [1.88, 1.558, 16.848], [9.354, 5.62, 20.68], [2.238, 5.37, 18.464], [9.385, 1.848, 17.138], [9.364, 9.612, 22.256], [9.364, 8.142, 20.872], [3.976, 4.478, 18.573], [5.894, 9.205, 16.502], [7.515, 1.516, 19.046], [0.616, 8.457, 22.692], [2.443, 8.808, 12.703], [5.85, 5.222, 18.601], [0.48, 3.069, 16.63], [7.606, 1.776, 21.154], [5.864, 9.609, 22.255], [7.659, 6.817, 19.0], [3.835, 9.642, 18.014], [5.858, 0.367, 20.673], [7.602, 5.652, 22.632], [7.611, 7.027, 21.16], [4.108, 0.4, 22.629], [2.352, 2.888, 20.875], [9.359, 0.367, 20.669], [2.347, 5.616, 20.677], [2.326, 7.062, 17.251], [6.47, 1.144, 16.772], [4.359, 6.962, 18.97], [7.535, 9.515, 18.678], [0.605, 5.649, 22.637], [2.362, 9.609, 22.261], [0.945, 6.914, 14.294], [9.353, 2.894, 20.867], [1.776, 9.403, 14.903], [7.559, 2.77, 17.401], [9.465, 4.486, 16.264], [0.738, 5.752, 12.427], [8.918, 9.675, 16.539], [0.61, 7.915, 17.546], [4.458, 2.357, 13.848], [7.299, 5.293, 14.563], [0.645, 0.206, 15.803], [1.894, 4.58, 16.33], [7.334, 10.293, 14.503], [0.555, 1.445, 19.143], [3.248, 10.358, 13.925], [6.479, 10.131, 12.203], [5.318, 10.385, 9.553]]}, "structure_after_r2SCAN": {"cell_angstrom": [10.5, 10.5, 28.0], "elements": "Si O Si O O O O O O Si O O Si O O O Si O O O Si O O O Si O O O O O Si O Si Si Si Si Si Si O O O O O Si Si O O O Si O O Si O Si Si O O Si O Si O O O O Si O O O O O Si O O O O Hf O O O O Hf O O Hf O Hf Hf O O O O O Hf O Hf O Hf O Hf Hf Hf O Hf O Hf O Hf O Hf O O Hf O O Hf O Hf O O O O O O Hf Hf Hf Hf O O O O Hf O O O O O O O O O Hf O O O Mg O Mg O Mg Mg O Mg O O O Mg Li Li", "tags": "110101100111101110000000111110101111000111001001001010011001101110010001122221121222121211112112111212122211222112112211121112211222222211112212111111111111111", "positions_angstrom": [[1.164, 2.352, 13.233], [2.633, 1.62, 13.161], [9.562, 9.841, 6.595], [10.002, 6.133, 10.2], [8.583, 8.67, 5.987], [1.235, 4.003, 13.297], [0.249, 1.767, 11.932], [3.155, 3.699, 8.15], [9.185, 4.072, 5.89], [4.043, 5.952, 11.372], [0.937, 0.198, 9.77], [0.486, 7.677, 11.892], [7.709, 8.374, 9.821], [2.905, 9.26, 7.882], [4.45, 7.516, 11.268], [6.441, 2.596, 10.494], [2.068, 9.549, 9.333], [1.441, 1.63, 7.586], [7.373, 2.01, 6.069], [2.531, 6.176, 7.6], [7.741, 3.559, 6.521], [5.068, 5.57, 7.88], [2.299, 7.861, 5.659], [6.284, 1.317, 8.341], [1.01, 8.356, 13.429], [1.091, 2.815, 9.803], [9.329, 8.695, 9.873], [5.344, 4.999, 11.489], [10.022, 9.278, 13.464], [8.574, 0.166, 7.612], [8.725, 9.121, 14.416], [7.752, 3.458, 8.177], [3.784, 8.941, 11.655], [7.495, 2.28, 9.297], [6.462, 3.807, 11.634], [6.24, -0.053, 15.162], [7.122, 0.737, 7.084], [2.515, 6.272, 5.982], [0.587, 4.054, 7.605], [8.224, 7.594, 14.607], [6.184, 3.182, 13.082], [3.338, 5.538, 9.972], [2.121, 0.061, 5.681], [1.067, 1.28, 6.017], [8.681, 5.848, 11.216], [4.037, 5.784, 5.505], [10.129, 0.573, 5.682], [1.363, 8.103, 9.544], [3.575, 5.255, 8.434], [0.416, 9.106, 7.106], [7.874, 4.461, 11.124], [7.108, 8.424, 6.686], [9.476, 5.724, 12.61], [5.492, 5.781, 6.319], [1.964, 9.177, 6.556], [6.813, 9.559, 10.35], [3.393, 9.741, 10.259], [1.657, 3.068, 8.322], [7.347, 8.009, 8.245], [0.137, 1.574, 10.337], [7.643, 7.044, 10.821], [6.373, 9.893, 6.526], [4.734, 9.903, 12.454], [2.895, 5.808, 12.473], [10.524, 7.716, 10.349], [0.985, 2.749, 5.308], [1.237, 5.369, 5.434], [9.011, 1.762, 9.828], [6.233, 7.219, 6.053], [6.572, 4.59, 5.993], [0.334, 4.105, 6.005], [6.226, 3.785, 16.385], [6.278, 6.435, 16.545], [2.597, 8.011, 20.375], [0.834, 3.078, 22.19], [4.346, 6.898, 20.662], [6.092, 5.491, 20.176], [0.751, 9.582, 17.604], [4.401, 1.183, 18.511], [7.85, 0.271, 22.127], [6.141, 0.202, 18.086], [4.342, 3.082, 22.189], [0.841, 0.269, 22.133], [4.34, 1.647, 20.664], [0.777, 4.063, 18.296], [0.846, 6.895, 20.669], [9.614, 5.275, 18.075], [7.838, 3.081, 22.186], [7.956, 4.129, 18.248], [4.052, 3.963, 14.362], [0.852, 6.634, 18.538], [4.862, 0.556, 14.658], [9.588, 4.23, 21.763], [0.392, 1.892, 14.568], [5.825, 4.839, 14.826], [2.584, 0.234, 20.178], [7.838, 7.822, 16.85], [9.617, 6.786, 16.55], [9.54, 0.117, 18.078], [2.588, 4.23, 21.764], [2.566, 0.254, 18.007], [6.09, 2.762, 20.368], [9.377, 5.714, 14.682], [4.339, 5.522, 22.13], [0.836, 1.644, 20.661], [4.352, 8.33, 22.19], [2.689, 5.374, 14.599], [4.451, 6.456, 14.806], [6.091, 4.232, 21.758], [7.846, 8.33, 22.188], [6.097, 8.014, 20.367], [4.434, 7.577, 16.649], [2.112, 1.22, 16.356], [9.589, 5.49, 20.183], [2.503, 5.21, 18.043], [9.576, 1.534, 16.709], [9.599, 9.483, 21.759], [9.6, 8.012, 20.375], [4.234, 4.266, 18.163], [6.098, 9.055, 16.09], [7.705, 1.387, 18.567], [0.851, 8.327, 22.196], [2.445, 8.844, 12.591], [6.086, 5.018, 18.106], [0.753, 2.737, 16.679], [7.841, 1.646, 20.657], [6.099, 9.48, 21.759], [7.907, 6.682, 18.521], [3.841, 9.331, 17.367], [6.094, 0.238, 20.176], [7.837, 5.523, 22.136], [7.846, 6.897, 20.663], [4.343, 0.271, 22.132], [2.587, 2.758, 20.378], [9.595, 0.237, 20.172], [2.582, 5.486, 20.18], [2.584, 6.7, 16.491], [6.794, 0.984, 16.273], [4.468, 6.77, 18.454], [7.818, 9.36, 18.16], [0.84, 5.519, 22.14], [2.598, 9.48, 21.764], [0.918, 6.777, 14.129], [9.588, 2.765, 20.37], [1.622, 9.19, 14.79], [7.866, 2.657, 16.867], [9.729, 4.262, 16.107], [0.915, 5.657, 12.218], [9.188, 9.513, 15.939], [0.93, 7.77, 16.89], [4.457, 2.24, 13.66], [7.662, 5.043, 14.264], [0.456, 0.124, 15.459], [2.07, 4.246, 16.148], [7.401, 10.058, 14.003], [0.828, 1.456, 18.563], [3.164, 10.314, 13.911], [6.545, 9.866, 12.18], [5.357, 10.478, 9.657]]}, "run_times": ["melt and quench of 2 cells with the learned potential PET-MAD, 64 runs (159 atoms): 2,486 to 4,878 s each on 4 vCPUs (AMD EPYC, Intel Xeon).", "r²SCAN relaxation, 127 runs (159 atoms): 87 to 1,360 s each on 16 vCPUs (AMD EPYC, Intel Xeon).", "HSE06 single point, 4 runs (159 atoms): 569 to 758 s each on 16 vCPUs (Intel Xeon)."]}